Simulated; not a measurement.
{"formula": "Y0.625Ca0.375TiO3", "space_group": "Pnma", "property": "random alloy", "of": {"alloy": "Y1-xCaxTiO3", "x": 0.375}, "method": {"name": "r²SCAN+U (U = 1.4 eV on Ti) on a special quasirandom cell of 80 atoms, at 0 K and without the entropy of mixing; the gap is HSE06's without spin–orbit coupling, from that cell's highest filled level to its lowest empty one", "program": "The DFT code, and icet 4.0 for the arrangement", "known_error": "In our tests on seven magnetic oxides of Ti or V, HSE06's gap was 0.9 to 2.2 eV wider than the measured one."}, "notes": ["The gap is that of one small arrangement, whose outermost levels may lie on a few atoms, so it can differ in a larger cell.", "HSE06 can hold up the moments of an open d shell, and open a false gap in a compound that is really a metal, or make a real gap far too wide.", "r²SCAN+U can choose the wrong magnetic order for an end member, or give one to a crystal that really has none.", "The distances are means over each shared site's 8 nearest atoms.", "The formation energy is relative to hcp Y (ferromagnetic in r²SCAN, unlike the real metal; the moments lower that metal by about 40 meV per Y atom), fcc Ca, Ti's fitted energy and O₂'s fitted energy."], "caution": "Some of these results are doubtful; see the notes after them.", "structure": {"cell": {"a": 5.615, "b": 7.64, "c": 5.35}, "sites": [[{"Y": 0.625, "Ca": 0.375}, "4c", 0.0649, 0.25, 0.4826], ["Ti", "4a", 0, 0, 0], ["O", "4c", 0.4653, 0.25, 0.6065], ["O", "8d", 0.1963, 0.5536, 0.6971]], "relaxed_in": "r²SCAN+U", "starting_structure": "one between the relaxed YTiO3 and CaTiO3, both begun in the structure of YTiO3, which is a measured one from the Crystallography Open Database"}, "values": {"band_gap_eV": 1.29, "mixing_energy_meV_per_atom": -1.2, "interaction_parameter_eV_per_shared_site": -0.025, "formation_energy_eV_per_atom": -3.543, "net_spin_moment_μB_per_atom": 0.12, "mean_sizes_of_spin_moments_in_atomic_spheres_μB": {"Ti": 0.43}, "density_g_per_cm3": 4.82, "volume_Å3_per_atom": 11.48, "volume_above_vegards_law_percent": 0.2, "mean_nearest_neighbour_distances_Å": {"Y–O": 2.43, "Ca–O": 2.5}}, "ground_state": {"method": "r²SCAN+U", "program": "dft", "energy_above_hull_meV_per_atom": 0}, "notes_on_the_results": {"notes": ["The cell's spins were started in the ferromagnetic order that was found for YTiO3, with its ions' orbitals filled as in the end members. No other start was tried, so a lower state may exist, and a real alloy's spins may be disordered. The mixing energy is taken from each end member's own lowest state, which for CaTiO3 has no moments.", "A U can give moments to a compound with one d electron that really has none, as it does the metal SrVO₃, and VO₂, whose ions really pair. An end member here has similarly small moments, so the alloy's values may share that doubt.", "The structure is the supercell's average, in YTiO3's symmetry, and the atoms lie up to 0.12 Å from its sites. A learned potential took the relaxation's first steps, and DFT finished it."]}, "run_times": {"this_property": ["r²SCAN+U single point, 13 runs (spin-polarised): from 8 s (20 atoms, 36 k-points) to 36 s (20 atoms, 180 k-points) on 16 vCPUs, summing to 4.3 min.", "r²SCAN+U single point, 18 runs: from 7 s (20 atoms, 24 k-points, spin-polarised, light settings) to 7.1 min (40 atoms, 100 k-points, spin-polarised) on 4 vCPUs, summing to 15 min.", "r²SCAN+U search for the lowest filling of the orbitals, 2 runs (20 atoms, 18 k-points, spin-polarised, light settings): 13 to 68 s each on 4 vCPUs (Intel Xeon 6975P-C).", "r²SCAN+U relaxation (20 atoms, 90 k-points, spin-polarised, 8 steps): 5 s on one H100 GPU.", "r²SCAN+U single point with band energies, 2 runs (20 atoms, 200 k-points, spin-polarised): 33 s (bands at 15 k-points) and 73 s (bands at 72 k-points) on 4 vCPUs.", "r²SCAN+U single point with band energies (20 atoms, 200 k-points, bands at 10 k-points, spin-polarised): 16 s on 16 vCPUs (Intel Xeon).", "The learned potential PET-MAD, first guess at the structure, which DFT may not use (20 atoms): 15 s on 4 vCPUs (AMD EPYC).", "r²SCAN+U single point, 3 runs (20 atoms): from 17 s (36 k-points, spin-polarised) to 19 s (200 k-points) on 4 vCPUs (AMD EPYC), summing to 55 s.", "r²SCAN+U single point (80 atoms, 48 k-points, spin-polarised): 5.9 min on 16 vCPUs (AMD EPYC).", "r²SCAN+U relaxation, 2 runs (20 atoms, 36 k-points, 5 steps): 18 to 19 s each on 4 vCPUs (AMD EPYC).", "r²SCAN+U relaxation (80 atoms, 3×3×3 k-mesh, spin-polarised, 8 steps): 8.1 min on 16 vCPUs (AMD EPYC).", "r²SCAN+U single point with band energies, 4 runs: from 12 s (20 atoms, 200 k-points, bands at 36 k-points) to 12 min (80 atoms, 48 k-points, bands at 120 k-points, spin-polarised) on 16 vCPUs (AMD EPYC), summing to 19 min.", "The learned potential PET-OMat, relaxations of the shaken end members, with the choice of their supercell (80 atoms): 62 s on 4 vCPUs (AMD EPYC).", "icet and the learned potential PET-OMat, search for a special quasirandom structure, and its relaxation to start DFT from (80 atoms): 46 s on 4 vCPUs (AMD EPYC).", "r²SCAN+U relaxation, unconverged (80 atoms, 3×3×3 k-mesh, spin-polarised, 6 steps): 11 min on 16 vCPUs (AMD EPYC).", "HSE06 single point with band energies (80 atoms, 8 k-points, bands at 1 k-point, spin-polarised): 4.1 min on 32 vCPUs (AMD EPYC).", "Together these used 17 vCPU-hours and 5 s of an H100.", "Its runs, timed or not, include those on its pure end members."]}}